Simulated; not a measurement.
{"material": "HfO2 with Al on 6.25% of the cation sites and F on 3.12% of the anion sites, stress-free", "series": ["Fluorite oxides with 2 Al on cation sites and 2 F on anion sites, in a cell of 32 formula units, stress-free: the host changes", "HfO2 with n Al on cation sites and n F on anion sites, in a cell of 32 formula units, stress-free: the number n changes", "HfO2 with 2 X on cation sites and 2 F on anion sites, in a cell of 32 formula units, stress-free: the element X changes", "HfO2 with 2 Al on cation sites and 2 X on anion sites, in a cell of 32 formula units, stress-free: the element X changes"], "method": "Plane-wave PAW DFT in our DFT code, with static nuclei, in a neutral periodic cell of 32 formula units, Hf30Al2O62F2. Structures were searched with the learned potential PET-MAD, which also proposed the steps, and relaxed on r²SCAN+rVV10's forces at the k-point (¼, ¼, ¼). Values in r²SCAN, PBEsol and LDA are each relaxed again in that functional, on its own lattice, and HSE06's are single points on the r²SCAN+rVV10 structures. Energies, gaps and charges are taken on four k-points that include Γ, after a search for lower electronic states, which also tries spin in the main method, and in the others if the gap is narrow. A gap is between the last filled and the first empty level there, a defect's included. The smooth cutoff is centred at 570 eV, or 510 eV in HSE06. The cell's edges are free and its angles held, but for the monoclinic phase's own. The polar phase's long axis is a, its polar and spacer layers alternate along b, and its polar axis is c. Space groups are those of the pure oxides. Each phase was tested for a plateau by relaxing its atoms further, towards 0.001 eV/Å, and then its cell if they moved, and any fall of over 0.5 meV per formula unit was kept. The cations are in one fixed quasi-random arrangement. Coordinations are Hoppe's effective ones, with their weighted bond lengths. PET-MAD tried each compensating vacancy or guest anion on each site in turn, separately in each stress-free phase. The search for the tetragonal phase leans against forms in which Hf and Zr lose their eighth bond, and of two searches for a sevenfold phase, one that keeps it whole is preferred to one that half collapses. Two cells' levels are lined up by the mean electrostatic potential at their O atoms. There is no vibrational, surface or interface energy.", "known_errors": ["The checks against measurements give mean differences, for r²SCAN+rVV10 unless another method is named. Our marks were set beforehand. A value's is in brackets, and changes between compositions or stresses have to be within 50% of their size, with 80% going the right way.", "The polar phase's lattice constants, against measured ones of HfO2 with Ce, Y or Zr and of ZrO2: 0.6% off on 16 values (mark 1%). This met our marks.", "The HSE06 gap, against a film of Hf0.5Zr0.5O2: 6% too high on 1 value (mark 10%). This met our marks.", "The tetragonal phase's energy over the monoclinic's at 0 K, against the heats of that change in hot HfO2 and ZrO2: 28% too high on 2 values (mark 30%); the change is 98% off. This missed our marks.", "Whether the dopants with which one lab found a high remanent polarisation (Y, La, Sr, Ba, Nd, Sm and Er) favour polar over monoclinic HfO2, at 6.25%, more than those with a low one (Al, Ga, In, Mg, Co and Ni): 42 of 42 pairs go the right way. This met our marks. The order within either group wasn't tested.", "Which way HfO2's phases move with more Y, Sr, Ba, Mg or Ce, against experiment: 5 of 6 go the right way. This met our marks. The wrong one is Mg's.", "Other dopants weren't checked, nor the effects of vacancies or strain.", "VASP's r²SCAN+rVV10 differs by 6% on 23 energies (of 36 meV per formula unit on average).", "In undoped crystals, on 33 energies (of 47 meV per formula unit on average), the differences from the RPA are 6% for r²SCAN+rVV10, 33% for r²SCAN, 13% for PBEsol, 35% for LDA and 50% for HSE06.", "A doped cell's stress-free phases are searched twice, the second time harder. So a lower form may remain.", "Another quasi-random arrangement of the dopants changed 84 energies between phases by 24% on average, and 28 meV per formula unit at most."], "energy_over_the_polar_phase_meV_per_formula_unit": {"monoclinic (P2₁/c)": {"r²SCAN+rVV10": -45.0, "r²SCAN": -61.0, "PBEsol": -59.7, "LDA": -49.4, "HSE06": -69.0, "methods_agree_on_the_sign": "yes"}, "antipolar orthorhombic (Pbca)": {"r²SCAN+rVV10": -3.6, "r²SCAN": 3.0, "PBEsol": -1.3, "LDA": -5.2, "HSE06": 7.2, "methods_agree_on_the_sign": "no"}, "tetragonal (P4₂/nmc)": {"r²SCAN+rVV10": 39.2, "r²SCAN": 39.3, "PBEsol": 37.5, "LDA": 32.7, "HSE06": 36.0, "methods_agree_on_the_sign": "yes"}, "non-polar orthorhombic (Pbcn)": {"r²SCAN+rVV10": 36.3, "r²SCAN": -2.8, "PBEsol": 36.1, "LDA": 90.0, "HSE06": -23.7, "methods_agree_on_the_sign": "no"}}, "lowest_of_these": {"r²SCAN+rVV10": "monoclinic", "r²SCAN": "monoclinic", "PBEsol": "monoclinic", "LDA": "monoclinic", "HSE06": "monoclinic"}, "r²SCAN+rVV10_over_the_polar_phase_in_two_other_quasi_random_arrangements_searched_once_meV_per_formula_unit": [{"monoclinic": -38.2, "antipolar": -11.9, "Pbcn": 33.9}, {"monoclinic": -48.4, "antipolar": -4.7, "tetragonal": 37.9, "Pbcn": 35.5}], "changes": {"from": "HfO2, stress-free", "the monoclinic (P2₁/c) phase's energy over the polar phase's, in meV per formula unit": {"r²SCAN+rVV10": -0.8, "r²SCAN": 0.7, "PBEsol": 1.1, "LDA": 0.2, "HSE06": 0.3, "methods_agree_on_the_sign": "too close to tell"}, "the antipolar orthorhombic (Pbca) phase's energy over the polar phase's, in meV per formula unit": {"r²SCAN+rVV10": 16.2, "r²SCAN": 19.0, "PBEsol": 15.4, "LDA": 13.4, "HSE06": 20.6, "methods_agree_on_the_sign": "yes"}, "the tetragonal (P4₂/nmc) phase's energy over the polar phase's, in meV per formula unit": {"r²SCAN+rVV10": -42.1, "r²SCAN": -43.4, "PBEsol": -37.8, "LDA": -35.6, "HSE06": -41.2, "methods_agree_on_the_sign": "yes"}, "the non-polar orthorhombic (Pbcn) phase's energy over the polar phase's, in meV per formula unit": {"r²SCAN+rVV10": -29.6, "r²SCAN": -23.2, "PBEsol": -26.5, "LDA": -33.0, "HSE06": -19.6, "methods_agree_on_the_sign": "yes"}, "the polar phase's gap, in eV": {"r²SCAN+rVV10": -0.02, "r²SCAN": 0.0, "PBEsol": 0.0, "LDA": -0.02, "HSE06": 0.0, "methods_agree_on_the_sign": "too close to tell"}, "the polar phase's last filled and first empty levels, in eV": {"HSE06": [-0.02, -0.03]}}, "phases": {"polar orthorhombic (Pca2₁)": {"search": "PET-MAD relaxed 171 starts, of which 171 kept this phase, and r²SCAN+rVV10 refined 18.", "r²SCAN+rVV10": {"a_b_c_A": [5.238, 4.999, 5.034], "volume_per_cation_site_A3": 32.96, "by_element": {"Al": {"coordination": 5.1, "bond_A": 1.914, "bader_charge_e": 2.6}, "Hf": {"coordination": 6.6, "bond_A": 2.124, "bader_charge_e": 2.73}, "O": {"coordination": 3.3, "bond_A": 2.109, "bader_charge_e": -1.38}, "F": {"coordination": 2.3, "bond_A": 2.137, "bader_charge_e": -0.85}}, "mean_anion_shifts_from_fluorite_A": {"tetragonal_along_a": 0.37, "polar_along_c": 0.255, "antipolar_along_c": 0.269}, "rms_shift_from_the_pure_phase_A": 0.11}, "r²SCAN": {"a_b_c_A": [5.259, 5.01, 5.049]}, "PBEsol": {"a_b_c_A": [5.234, 4.999, 5.033]}, "LDA": {"a_b_c_A": [5.182, 4.96, 4.988]}, "gap_eV": {"r²SCAN+rVV10": 4.96, "r²SCAN": 4.98, "PBEsol": 4.38, "LDA": 4.35, "HSE06": 6.14}, "lowest_sites_found": [{"what": "F", "bonded_sites": ["Al", "Hf", "Hf"], "nearest_dopant_A": 2.1}, {"what": "F", "bonded_sites": ["Al", "Hf", "Hf"], "nearest_dopant_A": 2.0}]}, "monoclinic (P2₁/c)": {"search": "PET-MAD relaxed 171 starts, of which 171 kept this phase, and r²SCAN+rVV10 refined 18.", "r²SCAN+rVV10": {"a_b_c_A": [5.286, 5.085, 5.131], "angles_deg": [90.0, 90.0, 99.0], "volume_per_cation_site_A3": 34.05, "by_element": {"Al": {"coordination": 5.6, "bond_A": 1.935, "bader_charge_e": 2.6}, "Hf": {"coordination": 6.6, "bond_A": 2.119, "bader_charge_e": 2.72}, "O": {"coordination": 3.3, "bond_A": 2.107, "bader_charge_e": -1.37}, "F": {"coordination": 2.6, "bond_A": 2.126, "bader_charge_e": -0.85}}}, "r²SCAN": {"a_b_c_A": [5.31, 5.104, 5.133], "angles_deg": [90.0, 90.0, 99.1]}, "PBEsol": {"a_b_c_A": [5.284, 5.087, 5.134], "angles_deg": [90.0, 90.0, 99.3]}, "LDA": {"a_b_c_A": [5.228, 5.04, 5.099], "angles_deg": [90.0, 90.0, 99.3]}, "gap_eV": {"r²SCAN+rVV10": 4.55, "r²SCAN": 4.6, "PBEsol": 3.96, "LDA": 3.9, "HSE06": 5.68}, "last_filled_and_first_empty_levels'_shifts_from_the_polar_phase_eV": {"HSE06": [0.12, -0.33]}, "lowest_sites_found": [{"what": "F", "bonded_sites": ["Al", "Hf", "Hf"], "nearest_dopant_A": 2.1}, {"what": "F", "bonded_sites": ["Al", "Hf", "Hf"], "nearest_dopant_A": 2.0}]}, "antipolar orthorhombic (Pbca)": {"search": "PET-MAD relaxed 171 starts, of which 171 kept this phase, and r²SCAN+rVV10 refined 18.", "r²SCAN+rVV10": {"a_b_c_A": [5.187, 4.98, 5.04], "volume_per_cation_site_A3": 32.55, "by_element": {"Al": {"coordination": 5.8, "bond_A": 1.958, "bader_charge_e": 2.6}, "Hf": {"coordination": 6.8, "bond_A": 2.129, "bader_charge_e": 2.73}, "O": {"coordination": 3.4, "bond_A": 2.117, "bader_charge_e": -1.38}, "F": {"coordination": 1.8, "bond_A": 2.0, "bader_charge_e": -0.87}}}, "r²SCAN": {"a_b_c_A": [5.197, 4.994, 5.055]}, "PBEsol": {"a_b_c_A": [5.187, 4.98, 5.039]}, "LDA": {"a_b_c_A": [5.145, 4.937, 4.994]}, "gap_eV": {"r²SCAN+rVV10": 4.71, "r²SCAN": 4.71, "PBEsol": 4.13, "LDA": 4.11, "HSE06": 5.88}, "last_filled_and_first_empty_levels'_shifts_from_the_polar_phase_eV": {"HSE06": [0.09, -0.17]}, "lowest_sites_found": [{"what": "F", "bonded_sites": ["Al", "Hf", "Hf"], "nearest_dopant_A": 2.0}, {"what": "F", "bonded_sites": ["Al", "Hf", "Hf"], "nearest_dopant_A": 2.0}]}, "tetragonal (P4₂/nmc)": {"search": "PET-MAD relaxed 171 starts, of which 170 kept this phase, and r²SCAN+rVV10 refined 18.", "r²SCAN+rVV10": {"a_b_c_A": [5.185, 5.042, 5.033], "volume_per_cation_site_A3": 32.89, "by_element": {"Al": {"coordination": 4.4, "bond_A": 1.842, "bader_charge_e": 2.6}, "Hf": {"coordination": 6.5, "bond_A": 2.125, "bader_charge_e": 2.74}, "O": {"coordination": 3.1, "bond_A": 2.103, "bader_charge_e": -1.38}, "F": {"coordination": 1.8, "bond_A": 2.051, "bader_charge_e": -0.84}}, "rms_shift_from_the_pure_phase_A": 0.22, "share_of_Hf_and_Zr_with_eight_bonds_of_those_that_vacancies_allow": 0.8}, "r²SCAN": {"a_b_c_A": [5.214, 5.058, 5.045]}, "PBEsol": {"a_b_c_A": [5.179, 5.041, 5.032]}, "LDA": {"a_b_c_A": [5.113, 4.997, 4.992]}, "gap_eV": {"r²SCAN+rVV10": 4.99, "r²SCAN": 5.03, "PBEsol": 4.42, "LDA": 4.36, "HSE06": 6.17}, "last_filled_and_first_empty_levels'_shifts_from_the_polar_phase_eV": {"HSE06": [-0.06, -0.03]}, "lowest_sites_found": [{"what": "F", "bonded_sites": ["Al", "Hf", "Hf", "Hf"], "nearest_dopant_A": 2.1}, {"what": "F", "bonded_sites": ["Hf", "Hf", "Hf", "Hf"], "nearest_dopant_A": 4.0}]}, "non-polar orthorhombic (Pbcn)": {"search": "PET-MAD relaxed 171 starts, of which 171 kept this phase, and r²SCAN+rVV10 refined 18.", "r²SCAN+rVV10": {"a_b_c_A": [5.684, 4.877, 5.174], "volume_per_cation_site_A3": 35.86, "by_element": {"Al": {"coordination": 5.7, "bond_A": 1.927, "bader_charge_e": 2.61}, "Hf": {"coordination": 5.8, "bond_A": 2.077, "bader_charge_e": 2.74}, "O": {"coordination": 2.9, "bond_A": 2.063, "bader_charge_e": -1.38}, "F": {"coordination": 2.8, "bond_A": 2.193, "bader_charge_e": -0.86}}}, "r²SCAN": {"a_b_c_A": [5.709, 4.882, 5.192]}, "PBEsol": {"a_b_c_A": [5.686, 4.882, 5.171]}, "LDA": {"a_b_c_A": [5.609, 4.861, 5.117]}, "gap_eV": {"r²SCAN+rVV10": 5.28, "r²SCAN": 5.24, "PBEsol": 4.67, "LDA": 4.72, "HSE06": 6.43}, "last_filled_and_first_empty_levels'_shifts_from_the_polar_phase_eV": {"HSE06": [-0.28, 0.01]}, "lowest_sites_found": [{"what": "F", "bonded_sites": ["Al", "Hf", "Hf"], "nearest_dopant_A": 2.0}, {"what": "F", "bonded_sites": ["Al", "Hf", "Hf"], "nearest_dopant_A": 2.0}]}}, "r²SCAN+rVV10_structure_of_the_polar_phase": {"cell_A": [[10.477, 0.0, 0.0], [0.0, 9.998, 0.0], [0.0, 0.0, 10.069]], "fractional_positions": {"Al": "0.0072 0.0057 0.0119; 0.2091 0.5104 0.2745", "Hf": "0.0150 0.0097 0.4989; 0.9869 0.2418 0.2462; 0.9826 0.2375 0.7568; 0.0238 0.5079 0.0072; 0.0117 0.5065 0.5035; 0.9915 0.7472 0.2485; 0.9848 0.7462 0.7541; 0.2339 0.0107 0.2469; 0.2338 0.0087 0.7426; 0.2598 0.2361 0.9942; 0.2652 0.2432 0.4989; 0.2311 0.5085 0.7463; 0.2752 0.7276 0.0052; 0.2633 0.7364 0.4924; 0.5133 0.0068 0.0009; 0.5151 0.0066 0.4980; 0.4925 0.2432 0.2536; 0.4831 0.2441 0.7497; 0.5218 0.5084 0.9940; 0.5141 0.5088 0.4949; 0.4859 0.7410 0.2472; 0.4822 0.7408 0.7446; 0.7377 0.0086 0.2465; 0.7315 0.0101 0.7494; 0.7664 0.2421 0.9988; 0.7680 0.2423 0.4997; 0.7384 0.5100 0.2489; 0.7358 0.5125 0.7477; 0.7727 0.7475 0.9992; 0.7664 0.7430 0.4989", "O": "0.1403 0.1541 0.1320; 0.1162 0.1447 0.3780; 0.1339 0.1476 0.6290; 0.1030 0.1193 0.8871; 0.0731 0.4132 0.1889; 0.1832 0.4112 0.4312; 0.0646 0.4091 0.6816; 0.1828 0.4043 0.9243; 0.1523 0.6350 0.1359; 0.1110 0.6390 0.3767; 0.1319 0.6464 0.6264; 0.1195 0.6463 0.8808; 0.0720 0.9111 0.1588; 0.1787 0.9046 0.4175; 0.0690 0.9096 0.6745; 0.3861 0.1241 0.1244; 0.3665 0.1055 0.3730; 0.3826 0.1047 0.6241; 0.3567 0.1041 0.8741; 0.4332 0.3382 0.4292; 0.3159 0.3400 0.6793; 0.4311 0.3389 0.9331; 0.4050 0.6197 0.1101; 0.3535 0.6015 0.3570; 0.3810 0.6047 0.6160; 0.3688 0.6006 0.8674; 0.3239 0.8514 0.1683; 0.4310 0.8370 0.4273; 0.3152 0.8402 0.6729; 0.4315 0.8428 0.9203; 0.6382 0.1451 0.1254; 0.6174 0.1443 0.3738; 0.6323 0.1464 0.6238; 0.6064 0.1424 0.8756; 0.5672 0.4103 0.1769; 0.6817 0.4085 0.4266; 0.5657 0.4123 0.6783; 0.6866 0.4097 0.9239; 0.6466 0.6434 0.1219; 0.6141 0.6435 0.3717; 0.6326 0.6448 0.6203; 0.6185 0.6484 0.8708; 0.5689 0.9111 0.1779; 0.6827 0.9104 0.4269; 0.5658 0.9092 0.6755; 0.6824 0.9125 0.9306; 0.8927 0.1021 0.1139; 0.8672 0.1064 0.3703; 0.8841 0.1054 0.6221; 0.8519 0.1188 0.8661; 0.8203 0.3404 0.1784; 0.9329 0.3398 0.4278; 0.8187 0.3429 0.6770; 0.9373 0.3424 0.9343; 0.8951 0.6108 0.1265; 0.8644 0.6070 0.3758; 0.8833 0.6090 0.6266; 0.8692 0.6111 0.8766; 0.8211 0.8411 0.1805; 0.9332 0.8427 0.4260; 0.8172 0.8417 0.6792; 0.9394 0.8586 0.9289", "F": "0.1906 0.8971 0.9203; 0.3114 0.3689 0.1883"}}, "run_times": ["one phase's search with PET-MAD, and its r²SCAN+rVV10 relaxations in our DFT code, 20 runs (96 atoms): 676 to 3,551 s each on 8 vCPUs (AMD EPYC, Intel Xeon).", "tighter r²SCAN+rVV10 relaxations of the phases in our DFT code, 15 runs (96 atoms): 49 to 691 s each on 8 vCPUs (AMD EPYC, Intel Xeon).", "r²SCAN+rVV10 single points in our DFT code, with a search for lower electronic states and Bader charges (96 atoms): 2,340 s on 8 vCPUs (Intel Xeon).", "the phases, bands and saddle relaxed again in r²SCAN, in our DFT code, with steps from PET-MAD (96 atoms): 2,362 s on 8 vCPUs (Intel Xeon).", "tighter r²SCAN relaxations of the phases in our DFT code (96 atoms): 575 s on 8 vCPUs (Intel Xeon).", "r²SCAN single points in our DFT code, with a search for lower electronic states (96 atoms): 1,106 s on 8 vCPUs (Intel Xeon).", "the phases, bands and saddle relaxed again in PBEsol, in our DFT code, with steps from PET-MAD (96 atoms): 1,407 s on 8 vCPUs (Intel Xeon).", "tighter PBEsol relaxations of the phases in our DFT code (96 atoms): 286 s on 8 vCPUs (Intel Xeon).", "PBEsol single points in our DFT code, with a search for lower electronic states (96 atoms): 254 s on 8 vCPUs (Intel Xeon).", "the phases, bands and saddle relaxed again in LDA, in our DFT code, with steps from PET-MAD (96 atoms): 1,917 s on 8 vCPUs (Intel Xeon).", "tighter LDA relaxations of the phases in our DFT code (96 atoms): 479 s on 8 vCPUs (Intel Xeon).", "LDA single points in our DFT code, with a search for lower electronic states (96 atoms): 385 s on 8 vCPUs (Intel Xeon).", "HSE06 single points in our DFT code, with a search for lower electronic states (96 atoms): 5,893 s on 16 vCPUs (Intel Xeon).", "r²SCAN+rVV10 single points in our DFT code, with a search for lower electronic states, 2 runs (96 atoms): 151 to 182 s each on 16 vCPUs (AMD EPYC, Intel Xeon 6975P-C).", "HSE06 single points in our DFT code, with a search for lower electronic states, 2 runs (96 atoms): 19 to 100 s each on one H100."]}